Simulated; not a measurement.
{"property": "capture of carriers at a defect's level", "host": "α-quartz SiO₂", "formula": "SiO2", "space_group": "P3_221", "defect": "As on a site of Si next to a vacancy of O", "symbol": "As_Si–v_O", "level": "(+2/+1)", "method": "Every value is calculated by DFT, and not measured, in our plane-wave PAW DFT code. Each is under its method's name: the screened hybrid HSE06; DD-r²SCAN, which is r²SCAN with a share of 1/ε∞ = 0.417 of unscreened exact exchange; the middle-range hybrid HISS; or plain r²SCAN, whose gap is too narrow. The cell has 144 sites, on r²SCAN's lattice, with one mean-value k-point and smooth cutoffs centred on 510 eV (HSE06 and HISS) and 540 eV (DD-r²SCAN and r²SCAN). Each charge's start came from a search of many sites, shapes and spins in r²SCAN and HSE06, on an earlier build. HSE06 relaxed those starts. To find two states that a downhill path joins, one charge's structure is then given the other charge and relaxed. Each method relaxed both states at those spins, and followed each along the line through the minima, with closed shells kept unpolarised. Lower electronic states were searched for at both minima's structures, and not at the other points. The points take a looser SCF tolerance than the default, which moved a test's energy by under 0.2 meV. Where the carrier leaves its orbital on the defect, the difference of the two curves is extended as a straight line. Levels have Kumagai and Oba's correction (Phys. Rev. B 89, 195205), and count from that method's own band edges. The ions beyond the cell are added, as a second vibration that a point charge displaces, to the relaxation energies, Huang–Rhys factors, light, barriers and cross-sections. Cross-sections follow Alkauskas, Yan and Van de Walle (Phys. Rev. B 90, 075202), on each method's anharmonic curves. All take HSE06's electron–phonon coupling with the bands within 26 meV of the edge, uncorrected for the cell's charge, and a point charge's Sommerfeld factor at HSE06's harmonic mean mass. That analysis is by our own code. There is no spin–orbit coupling, dispersion term, vibrational entropy or narrowing of the gap by vibrations.", "lab_check": {"result": "This kind missed most of the marks that were set before it was compared with measurements. Only its levels passed. The figures are HSE06's, mostly for Si, Ge and GaN, and no gate oxide or silicon nitride was checked.", "levels": "Passed in HSE06 and DD-r²SCAN, and missed in the other two. 55 of 57 were found, and missed by 0.13 eV on average (10% of the gap), and by up to 0.67. DD-r²SCAN's missed by 0.13, HISS's by 0.18 and r²SCAN's by 0.28. Differences within a host missed by 0.14 eV, which is 90% of their mean size, though those over 0.2 eV had the right sign in 93% of pairs. The only three in oxides (Ga₂O₃ and ZnO) were all about 0.4 eV too shallow (34 to 71% of their depth). HSE06's gaps of GaN and AlN are 8% too narrow, and the other hybrids' 5 to 16% too wide. Oxides' gaps may be further off.", "relaxation_energies": "Missed. 20 were too large by 0.17 eV on average (53% of the measured mean), as an offset and not a factor, and the other hybrids' were larger still. In GaN about 0.07 eV of that comes from how the measured ones are defined. Changes within a host were good to 28%, and those over 0.1 eV had the right sign in 96% of pairs. Ten phonon energies were 37% too low, largely as they leave out the ions beyond the cell.", "light": "Missed. All 16 energies were too low, by 0.45 eV on average (17%; DD-r²SCAN's missed by 12% and HISS's by 11%) and by up to 1.3 in ZnO, though changes over 0.2 eV within a host all had the right sign. Ten widths in GaN were within 11% on average, but their order was unreliable.", "cross_sections": "Missed badly. 30 of 44 got a value. The 16 that release under three times their relaxation energy were off by a median factor of 10, and by up to 10⁵. The other 14 were off by a median factor of about 6,000, and by up to 10¹⁰ or more, nearly all too low, as were all 7 at attractive centres.", "barriers": "Missed. The cross-sections' own had a value for only 11, which missed by 0.02 eV on average, or as much as their size. Of the 16 classical barriers on the curves, 8 were under 0.1 eV, and the rest were 0.12 to 2.3 eV. So a high barrier or a small cross-section here doesn't show that the real capture is slow."}, "known_error": "A random sample, of 69 levels of 25 defects, was repeated in HSE06 in a cell about twice as large, at one k-point. In gaps over 2 eV the levels moved by 0.3% of the gap on average, the relaxation energies by 1.5% of their mean and the barriers by 5% of theirs. In narrower gaps those were 1.3%, 7% and 27%, the last mostly in a few cases. Cross-sections typically moved under twofold, but at worst by over 10⁵ (in Ge). By the later, fuller set of those repeats, about one in nine distances between the minima, and one in seven Huang–Rhys factors, moved by 10% or more. Searching 26 crossings in all coordinates changed their barriers by about 20% of their mean, and lowered 5 by over 0.1 eV. In a small cell, VASP's HSE06 repeated 172 sums of the two relaxation energies to 0.3% of their mean in the wider gaps, and to 0.5% in the narrower. In one more it ended in another electronic state, and was 55% higher. A barrier that rests on an extended curve is rough. Searching 61 defects again, with three times the random moves, found a lower state at 7 of their 183 stable charges (4%).", "definitions": "Q is the mass-weighted distance along the straight line from the higher charge's minimum (x = 0) to the lower's (x = 1). A charge's relaxation energy is its energy at the other's structure above its own minimum. Its phonon energy is from the cell's curvature along Q about that minimum, and its Huang–Rhys factor counts the phonons in its relaxation. A barrier on the curves is the least classical energy at which the two states meet, with the carrier at its band's edge. Tunnelling or a crossing off the line can make a real activation energy far lower, and a repulsive centre's field adds to it. Marcus's is (released − λ)²/4λ, for the mean relaxation energy λ, where the two are within twofold. A capture is inverted if it releases more than the final charge's relaxation energy. Light's energies are vertical ones, between the level and that band's edge. They're given where they lie in the gap and both charges keep the carrier on the defect, and don't show that it glows. A width is at half height, for a Gaussian. It takes one vibration along the line for all those in the cell, and so is narrower than they would give wherever soft and stiff ones both take part. A cross-section is for direct capture by many phonons alone, into one final structure, and is the coefficient over √(3kT/m), with the density-of-states mass. It leaves out capture through excited or hydrogen-like states, other vibrations, Auger capture and light, so a real one can be far larger. The carrier is taken to be in its band, though many oxides trap holes by themselves. A host's atom between the sites, with an empty site beside it, has sometimes just swung aside by about 1 Å, with its bonds whole. A small v is a vacancy.", "notes_with_values_in_HSE06_unless_they_name_another_method": ["Some of these results are doubtful; see the notes after them."], "band_gap_eV": {"HSE06": 7.82, "DD-r²SCAN": 10.58, "HISS": 8.97, "r²SCAN": 6.61}, "level_above_valence_band_eV": {"HSE06": 0.43, "DD-r²SCAN": 2.1, "HISS": 1.03, "r²SCAN": -0.35}, "distance_between_the_minima_u½Å": {"HSE06": 3.11, "DD-r²SCAN": 3.22, "HISS": 3.2, "r²SCAN": 2.97}, "longest_move_of_an_atom_Å": {"HSE06": 0.31, "DD-r²SCAN": 0.32, "HISS": 0.32, "r²SCAN": 0.29}, "part_of_each_relaxation_energy_from_ions_beyond_the_cell_eV": 0.33, "states": [{"charge": 2, "net_spin_μB": 1, "structure_in_HSE06": "One Si lies between the sites, with 4 O at 1.58 to 1.81 Å. One As lies on a 4-fold site of Si, with 3 O at 1.68 to 1.69 Å. A 2-fold site of O is empty, 3.03 Å from the Si and 1.63 Å from the As. A 4-fold site of Si is empty, 1.42 Å from the Si and 3.08 Å from the As. The two empty sites are 1.62 Å apart. Those two atoms are 4.47 Å apart.", "relaxation_is_a_rough_one_from_an_extended_curve_in": "HSE06 and r²SCAN", "relaxation_energy_eV": {"HSE06": 1.19, "DD-r²SCAN": 1.42, "HISS": 1.37, "r²SCAN": 1.1}, "phonon_energy_meV": {"HSE06": 27, "DD-r²SCAN": 29, "HISS": 29, "r²SCAN": 24}, "Huang_Rhys_factor": {"HSE06": 34.0, "DD-r²SCAN": 40.0, "HISS": 39.0, "r²SCAN": 35.0}}, {"charge": 1, "net_spin_μB": 0, "structure_in_HSE06": "One Si lies between the sites, with 4 O at 1.58 to 1.81 Å. One As lies 0.30 Å from a 4-fold site of Si, with 3 O at 1.75 to 1.77 Å. A 2-fold site of O is empty, 3.04 Å from the Si and 1.31 Å from the As. A 4-fold site of Si is empty, 1.42 Å from the Si and 2.80 Å from the As. The two empty sites are 1.62 Å apart. Those two atoms are 4.20 Å apart.", "relaxation_energy_eV": {"HSE06": 1.52, "DD-r²SCAN": 1.73, "HISS": 1.7, "r²SCAN": 1.3}, "phonon_energy_meV": {"HSE06": 33, "DD-r²SCAN": 34, "HISS": 34, "r²SCAN": 31}, "Huang_Rhys_factor": {"HSE06": 39.0, "DD-r²SCAN": 43.0, "HISS": 43.0, "r²SCAN": 34.0}}], "electron_capture": {"reaction": "As_Si–v_O(+2) + e⁻ → As_Si–v_O(+1)", "centre": "attractive", "energy_released_eV": {"HSE06": 7.39, "DD-r²SCAN": 8.48, "HISS": 7.94, "r²SCAN": 6.95}, "barrier_rests_on_an_extended_curve_in": "HSE06, DD-r²SCAN and HISS", "barrier_on_the_curves_eV": {"HSE06": "over 2.5", "DD-r²SCAN": "over 2.5", "HISS": "over 2.5", "r²SCAN": "over 2.5"}, "Marcus's_barrier_eV": {"HSE06": "over 2.5", "DD-r²SCAN": "over 2.5", "HISS": "over 2.5", "r²SCAN": "over 2.5"}, "emitted_light_eV": {"HSE06": 5.87, "DD-r²SCAN": 6.75, "HISS": 6.24, "r²SCAN": 5.65}, "its_width_at_0_K_eV": {"HSE06": 0.68, "DD-r²SCAN": 0.71, "HISS": 0.71, "r²SCAN": 0.65}, "absorbed_light_that_frees_the_carrier_eV": {"DD-r²SCAN": 9.91}, "doubts_on_the_cross_section": "In HSE06 the capture releases over three times its relaxation energy, where one vibration gives far too little, and other routes usually take over. An attractive centre often captures much faster through its hydrogen-like states.", "direct_multiphonon_cross_section_at_300_K_cm²": {"HSE06": "under 1e-24", "DD-r²SCAN": "under 1e-24", "HISS": "under 1e-24", "r²SCAN": "under 1e-24"}, "in_HSE06": {"coupling_eV_per_u½Å": 0.044, "coupling_taken_at": "As_Si–v_O(+2)", "Sommerfeld_factor_at_300_K": 51.0}}, "hole_capture": {"reaction": "As_Si–v_O(+1) + h⁺ → As_Si–v_O(+2)", "centre": "repulsive", "energy_released_eV": {"HSE06": 0.43, "DD-r²SCAN": 2.1, "HISS": 1.03, "r²SCAN": -0.35}, "barrier_rests_on_an_extended_curve_in": "r²SCAN", "barrier_on_the_curves_eV": {"HISS": 0.03}, "Marcus's_barrier_eV": {"HSE06": 0.16, "DD-r²SCAN": 0.04, "HISS": 0.04, "r²SCAN": 0.5}, "emitted_light_eV": {"DD-r²SCAN": 0.67}, "absorbed_light_that_frees_the_carrier_eV": {"HSE06": 1.95, "DD-r²SCAN": 3.83, "HISS": 2.73, "r²SCAN": 0.96}, "doubts_on_the_cross_section": "The coupling along the line is very weak, as it is where symmetry forbids it, so other vibrations, or a band just past the edge, may carry the capture. A point charge overstates the repulsion of so heavy or weakly screened a carrier.", "direct_multiphonon_cross_section_at_300_K_cm²": {"HSE06": "under 1e-24", "DD-r²SCAN": "under 1e-24", "HISS": "under 1e-24", "r²SCAN": "under 1e-24"}, "in_HSE06": {"coupling_eV_per_u½Å": 0.0036, "coupling_taken_at": "As_Si–v_O(+2)", "Sommerfeld_factor_at_300_K": 4.2e-10}}, "agreement_between_methods": {"the_level_lies": {"in the gap's lower half": "HSE06, DD-r²SCAN and HISS", "outside the gap": "r²SCAN"}, "the_lower_barrier_on_the_curves_is": {"the hole's": "HSE06, DD-r²SCAN, HISS and r²SCAN"}, "the_electron's_capture_is": {"inverted": "HSE06, DD-r²SCAN, HISS and r²SCAN"}, "the_hole's_capture_is": {"not inverted": "HSE06, HISS and r²SCAN", "inverted": "DD-r²SCAN"}, "range_of_λ_among_the_hybrids_as_percent_of_its_mean": 15}, "atoms_in_HSE06": {"orbital_that_takes_the_carrier": "By Löwdin's projections at x = 0.5 and one k-point, which can make like atoms differ, it has 45% on As1 (mostly p), 19% on O6 (mostly p), 13% on O5 (mostly p) and 11% on O4 (mostly p), and 1% on the half of the atoms that is furthest from the defect.", "bonds_and_near_distances_that_change_most_Å_from_+2_to_+1": ["Si1–As1 4.474 → 4.202", "O6–As1 1.694 → 1.773", "O4–As1 1.676 → 1.750", "O5–As1 1.689 → 1.760", "Si2–O5 1.682 → 1.614", "Si4–O4 1.673 → 1.609", "Si3–O6 1.678 → 1.615"], "shortest_distances_between_a_vacancy's_neighbours_Å": ["Si–As 4.47 → 4.20 (3.06 in the perfect crystal)"], "columns": "atom | place at x = 0, in Å from the defect's middle | move to x = 1, in Å | moments at x = 0 and 1, in μB | Bader charges likewise", "nearest_atoms": ["Si1 | -1.25 1.14 -1.44 | 0.01 -0.01 0.00 | 0.00 0.00 | 3.33 3.33", "As1 | 1.08 -1.52 1.30 | -0.07 0.28 -0.11 | 0.48 0.00 | 2.37 1.97", "O1 | -1.59 1.76 -0.03 | 0.00 0.01 -0.01 | 0.00 0.00 | -1.67 -1.68", "O2 | -1.62 -0.40 -1.50 | -0.01 0.00 -0.01 | 0.00 0.00 | -1.67 -1.67", "O3 | 0.28 1.32 -1.88 | 0.00 0.00 -0.02 | 0.00 0.00 | -1.67 -1.67", "O4 | 2.65 -1.52 1.91 | -0.05 0.07 0.01 | 0.11 0.00 | -1.38 -1.49", "O5 | 1.04 -2.65 0.05 | 0.04 0.07 0.01 | 0.13 0.00 | -1.35 -1.48", "O6 | 0.06 -2.08 2.52 | 0.04 0.04 -0.05 | 0.19 0.00 | -1.32 -1.47", "O7 | -2.17 2.11 -2.66 | 0.00 0.00 0.00 | 0.00 0.00 | -1.70 -1.70", "Si2 | 2.13 -3.79 -0.55 | -0.04 0.07 0.06 | 0.01 0.00 | 3.34 3.35", "Si3 | -1.47 -1.78 3.15 | 0.10 -0.03 -0.04 | 0.01 0.00 | 3.35 3.34", "Si4 | 3.63 -1.95 3.20 | -0.08 0.02 -0.07 | 0.01 0.00 | 3.35 3.35"]}, "curves_in_HSE06": {"columns": "x | Q in u½Å | the cell's energy in eV above its own minimum, of As_Si–v_O(+2) | of As_Si–v_O(+1). Brackets mark a point that the curve leaves out, as one charge's electrons are changing their state there or before it, and a dash one that wasn't obtained.", "points": ["-1.82 | -5.65 | 2.580 | (7.762)", "-1.30 | -4.06 | 1.384 | 5.618", "-0.84 | -2.61 | 0.590 | 3.762", "-0.40 | -1.25 | 0.138 | 2.269", "0.00 | 0.00 | 0.000 | 1.190", "0.25 | 0.78 | 0.055 | 0.679", "0.50 | 1.56 | 0.218 | 0.305", "0.75 | 2.33 | 0.480 | 0.077", "1.00 | 3.11 | (0.810) | 0.000", "1.34 | 4.16 | (1.275) | 0.142", "1.70 | 5.27 | (1.813) | 0.599", "2.06 | 6.42 | – | 1.395", "2.46 | 7.65 | – | 2.590"]}, "host_crystal": {"primitive_cell_Å": ["4.9192 0.0000 0.0000", "-2.4596 4.2602 0.0000", "0.0000 0.0000 5.4160"], "supercell_matrix": [[-2, 1, 0], [-2, -3, 0], [2, 1, 2]], "nearest_image_Å": 13, "means_over_directions_in_r²SCAN": {"optical_permittivity": 2.4, "static_permittivity": 4.5, "mean_longitudinal_optical_phonon_meV": 124}, "masses_of_one_band_and_valley_in_HSE06": {"electron": {"density_of_states": 0.49, "harmonic_mean": 0.49}, "hole": {"density_of_states": 4.2, "harmonic_mean": 3.0}}}, "notes_on_the_results": {"notes_with_values_in_HSE06_unless_they_name_another_method": ["This As_Si–v_O(+2) lies 0.06 eV above the lowest that was found at that charge, and so is metastable. The level between the two charges' lowest states is at 0.49 eV from the valence band's edge.", "In r²SCAN the level lies outside the gap, so one of the two charges would give up its carrier to a band.", "A level that involves a strongly relaxed state can depend on the cell. "]}, "run_times": ["HSE06 relaxation and search for lower electronic states in our DFT code, 4 runs (143 atoms): 17 to 35 s each on one H100.", "HSE06 in our DFT code: both charges' relaxations, the points of both curves, and the searches for lower electronic states (143 atoms): 117 s on one H100.", "HSE06 relaxation of the perfect supercell, and band edges in the primitive cell, in our DFT code (144 atoms): 15 s on one H200.", "HSE06 electron–phonon couplings with the band edges in our DFT code (143 atoms): 101 s on one H100.", "DD-r²SCAN in our DFT code: both charges' relaxations, the points of both curves, and the searches for lower electronic states (143 atoms): 182 s on one H100.", "DD-r²SCAN relaxation of the perfect supercell, and band edges in the primitive cell, in our DFT code (144 atoms): 14 s on one H200.", "HISS in our DFT code: both charges' relaxations, the points of both curves, and the searches for lower electronic states (143 atoms): 159 s on one H100.", "HISS relaxation of the perfect supercell, and band edges in the primitive cell, in our DFT code (144 atoms): 24 s on one H200.", "r²SCAN in our DFT code: both charges' relaxations, the points of both curves, and the searches for lower electronic states (143 atoms): 520 s on 32 vCPUs (AMD EPYC 9755).", "r²SCAN relaxation of the perfect supercell, and band edges in the primitive cell, in our DFT code (144 atoms): 10 s on 32 vCPUs (AMD EPYC)."]}